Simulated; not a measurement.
{"material": "amorphous SnO₂", "defect": "interstitial Ag", "method": "These results are calculated by density functional theory, in the hybrid HSE06 unless a key names another functional. The film is modelled by 6 periodic cells, with no surface, which were chosen from 8 for a low energy and a wide gap. First the learned potential PET-MAD-S 1.6 quenched them from the melt at about 60 K/ps, with springs to keep hot anions from pairing. r²SCAN then aged each by keeping whichever of over 100 local disturbances lowered it, and r²SCAN+rVV10 relaxed it to zero stress. Plain r²SCAN then relaxed its atoms once more. Each site is a random hollow of a cell. The film only relaxes about the defect, and isn't melted or annealed with it, so an impurity that was there during growth may be bonded otherwise. The search can move the defect by a bond or more, and to another place at each charge. Our plane-wave PAW DFT code relaxed each charge at fixed volume and spin, first in r²SCAN (500 eV) from distorted starts and from the neighbouring charges' structures, and then in HSE06 (450 eV) from the best of those, at the k-point (¼, ¼, ¼), with Γ too for the band edges. Spin–orbit coupling and zero-point motion are left out. Charged cells have Kumagai and Oba's correction, and vertical levels that of Gake et al., both in our own code, with the film's dielectric constants from perturbation theory in r²SCAN, at Γ in one to three of its cells.", "known_error": "In our tests, mostly on vacancies, H and main-group guests in oxides and nitrides, a site's thermodynamic level in HSE06 moved by 0.05 eV in VASP at the same structures (root mean square), by 0.2 in a cell four times as large, and by 0.2 with 60% more starts, which moved a mean of six sites by 0.1. Most hardly moved, and a few by 1 eV or more. Those starts moved HSE06's vertical levels by 0.4 eV, and formation energies in both HSE06 and r²SCAN by 0.2, apart from two sites in Si₃N₄. Where we compared them, HSE06's gaps of such cells lay from about 1.5 eV under measured ones (SiO₂ and AlN) to about 1 over (Nb₂O₅), so whether a level near an edge is in a real film's gap isn't settled.", "check_against_measurements": "In HSE06, eleven vertical levels in amorphous oxides were 0.9 eV from measured absorption, photoemission and detrapping energies (root mean square), which misses our bar of 0.6, though an absorption also has the attraction that these leave out. The error in a change was 1.2 eV, against 2.1 for predicting none. HSE06's thermodynamic levels in two silicate glasses failed against redox potentials in melts: under 80% of pairs were in order, and changes were worse than predicting none. A melt compensates each charge and these cells don't, and the errors follow the defect's charge, by about 1 eV for each unit.", "definitions": "A level is the Fermi level at which two relaxed charges are equal in energy, whatever barrier lies between them. A vertical level keeps the atoms of its first charge, and has no attraction between electron and hole. Each method's edges are its own highest filled and lowest empty levels of the same cell with nothing added. They can be tail states, and they and the film's own traps can lie on the miscoordinated atoms that a fast quench leaves. U is the level at which a charge gains an electron less that at which it loses one. It is given only at sites where every carrier is on or beside the defect, and the spin on the Ag changes in both steps with no bond between anions made or broken, so its mean needn't be the difference of the mean levels. A carrier counts as spread if under about half of it lies in a sphere of 15 atoms' volume. So small a cell can't hold a shallow, hydrogen-like state. A state with no unpaired electron is spin-restricted. Each method has its own state of each charge, which is the lowest that it found, except that one with a spread carrier has to be 0.7 eV lower to count, and one with a carrier trapped elsewhere 0.5 eV. Charges that weren't tried can be lower, as the film itself can trap further carriers. A bond is any contact within 0.45 Å of the covalent radii's sum that no third atom bridges at over 80°. Formation energies have the Fermi level at the method's own valence edge, and exchange atoms with fcc Ag. They leave out what the glass itself gained, where undoing the defect shows a gain. If the Ag held all the change, its formal valence would be the charge. An atom's spin or share is that in its Voronoi cell.", "charges_tried": ["+3", "+2", "+1", "0", "−1"], "site": "4 of 6", "place_angstrom": [2.85, 3.67, 7.35], "the_host_cells_atoms_by_number_of_bonds_in_r2scan": {"O": {"2": 5, "3": 63, "4": 2}, "Sn": {"5": 5, "6": 28, "7": 2}}, "structure_before_relaxing_made_from_the_r2scan_host": {"lattice_angstrom": [[11.402, 0.117, -0.238], [0.113, 10.797, -0.205], [-0.235, -0.208, 10.659]], "positions_angstrom": {"O1": [2.22, 2.74, 1.47], "O2": [10.14, 9.42, 7.21], "O3": [3.36, 10.48, 5.67], "O4": [4.82, 5.14, 2.69], "O5": [4.59, 1.64, 4.82], "O6": [10.45, 1.57, 7.45], "O7": [7.07, 0.49, 0.12], "O8": [5.17, 8.5, 3.96], "O9": [1.44, 6.41, 10.57], "O10": [8.91, 8.32, 10.08], "O11": [3.49, 7.62, 2.02], "O12": [1.9, 9.0, 4.28], "O13": [7.4, 3.14, 1.18], "O14": [3.77, 1.87, 7.65], "O15": [5.37, 4.97, 5.31], "O16": [0.15, 0.41, 1.94], "O17": [3.04, 10.52, -0.05], "O18": [6.83, 8.38, 1.45], "O19": [1.16, 1.47, 4.65], "O20": [9.75, 6.86, 6.24], "O21": [1.24, 2.93, 6.63], "O22": [5.2, -0.11, 2.29], "O23": [4.04, 1.62, 10.19], "O24": [9.22, 9.83, 1.95], "O25": [0.78, 7.86, 6.42], "O26": [7.32, 1.51, 8.49], "O27": [4.08, 4.76, 0.13], "O28": [5.25, 10.15, 8.38], "O29": [9.71, 6.1, 0.91], "O30": [0.21, 1.46, 10.11], "O31": [10.88, 10.2, 4.36], "O32": [9.63, 2.24, 1.26], "O33": [7.23, 6.4, 6.62], "O34": [8.12, 0.89, 6.21], "O35": [3.98, 7.84, 10.3], "O36": [1.44, 0.55, 8.09], "O37": [11.1, 7.4, 3.46], "O38": [4.69, 7.66, 6.62], "O39": [7.44, 8.8, 7.42], "O40": [0.36, 9.16, 9.96], "O41": [5.99, 3.77, 9.64], "O42": [0.21, 4.2, 0.44], "O43": [2.89, 9.01, 8.07], "O44": [4.55, 4.91, 7.85], "O45": [6.12, 10.11, 5.53], "O46": [9.46, 0.08, 9.95], "O47": [8.53, 8.98, 4.76], "O48": [6.99, 6.7, 4.02], "O49": [4.88, 2.65, 2.16], "O50": [3.11, 3.71, 5.02], "O51": [2.17, 5.82, 7.39], "O52": [9.02, 3.25, 9.31], "O53": [7.16, 3.84, 6.95], "O54": [2.89, 0.24, 3.04], "O55": [7.54, 0.88, 3.23], "O56": [1.36, 5.55, 2.45], "O57": [0.16, 5.04, 5.16], "O58": [2.07, 3.61, 9.36], "O59": [10.77, 6.77, 8.64], "O60": [11.27, 3.57, 2.83], "O61": [9.79, 1.86, 4.08], "O62": [2.92, 6.83, 4.86], "O63": [10.98, 4.37, 7.98], "O64": [6.67, 5.95, 1.2], "O65": [8.96, 4.8, 3.41], "O66": [6.96, 3.39, 4.07], "O67": [8.33, 5.88, 9.1], "O68": [6.23, 6.97, 9.26], "O69": [9.41, 3.76, 5.83], "O70": [1.0, 8.77, 1.81], "Sn71": [8.86, 0.12, 4.51], "Sn72": [2.14, 4.84, 0.61], "Sn73": [2.79, 1.8, 5.85], "Sn74": [1.85, 7.33, 3.16], "Sn75": [6.54, 5.22, 8.24], "Sn76": [3.58, 5.39, 6.1], "Sn77": [9.15, 7.83, 8.05], "Sn78": [2.14, 8.26, 10.86], "Sn79": [5.74, 4.19, 1.05], "Sn80": [10.49, 8.4, 5.16], "Sn81": [8.48, 2.84, 2.86], "Sn82": [4.77, 8.16, 8.59], "Sn83": [5.46, 7.08, 2.52], "Sn84": [7.95, 7.13, 0.25], "Sn85": [10.74, 5.54, 2.77], "Sn86": [0.23, 2.34, 1.35], "Sn87": [2.69, 8.52, 6.11], "Sn88": [0.23, 5.89, 7.07], "Sn89": [6.62, 8.07, 5.49], "Sn90": [11.21, 3.16, 4.88], "Sn91": [10.58, 9.77, 0.51], "Sn92": [3.67, 1.19, 1.41], "Sn93": [4.03, 3.37, 9.06], "Sn94": [10.11, 5.09, 9.69], "Sn95": [1.11, 10.56, 3.38], "Sn96": [3.26, 0.17, 8.91], "Sn97": [7.62, 4.99, 5.15], "Sn98": [8.7, 2.59, 7.31], "Sn99": [7.24, 10.33, 1.57], "Sn100": [11.01, -0.07, 8.61], "Sn101": [0.64, 2.56, 8.49], "Sn102": [4.91, 3.5, 4.0], "Sn103": [6.89, 10.73, 7.26], "Sn104": [8.13, 1.72, 10.36], "Sn105": [4.68, 10.48, 4.02], "Ag106": [2.85, 3.67, 7.35]}}, "gap_in_hse06_ev": 2.2, "gap_in_r2scan_ev": 1.12, "levels": [{"charges": "+3/+2", "above_valence_edge_in_hse06_ev": 0.3, "below_conduction_edge_in_hse06_ev": 1.9, "above_valence_edge_in_r2scan_ev": -0.28}, {"charges": "+2/+1", "above_valence_edge_in_hse06_ev": 1.24, "below_conduction_edge_in_hse06_ev": 0.96, "above_valence_edge_in_r2scan_ev": 0.59}, {"charges": "+1/0", "above_valence_edge_in_hse06_ev": null, "below_conduction_edge_in_hse06_ev": null, "notes_on_hse06": ["Here there is no value, as a carrier is spread over the cell at charge 0."]}, {"charges": "0/−1", "above_valence_edge_in_hse06_ev": null, "below_conduction_edge_in_hse06_ev": null, "notes_on_hse06": ["Here there is no value, as a carrier is spread over the cell at charge 0 and −1."]}], "vertical_levels": [{"from_charge": "+3", "to_charge": "+2", "above_valence_edge_in_hse06_ev": 1.42, "below_conduction_edge_in_hse06_ev": 0.78}, {"from_charge": "+2", "to_charge": "+3", "above_valence_edge_in_hse06_ev": -0.72, "below_conduction_edge_in_hse06_ev": 2.92, "notes_on_hse06": ["Here it lies within the valence band."]}, {"from_charge": "+2", "to_charge": "+1", "above_valence_edge_in_hse06_ev": 2.35, "below_conduction_edge_in_hse06_ev": -0.15, "notes_on_hse06": ["Here it lies within the conduction band."]}, {"from_charge": "+1", "to_charge": "+2", "above_valence_edge_in_hse06_ev": 0.13, "below_conduction_edge_in_hse06_ev": 2.07}], "u_by_charge_in_hse06_ev": {"+2": 0.94}, "states_in_hse06": [{"charge": "+3", "unpaired_electrons": 0, "carriers": "on or beside the defect", "lowest_of_the_charges_tried_at_fermi_levels": "below 0.30 eV", "formation_energy_in_r2scan_ev": -1.01, "correction_included_in_hse06_ev": 2.01, "bonds_of_the_added_Ag": "O at 1.95, O at 1.99, O at 2.01, O at 2.08 Å", "other_minima": [{"uncorrected_energy_over_this_in_hse06_ev": 0.33, "unpaired_electrons": 2}], "unpaired_electrons_tried_in_either_method": [0, 2], "starts": {"HSE06": 3, "r²SCAN": 18}, "largest_force_ev_per_angstrom": 0.035, "relaxed_positions_of_atoms_that_moved_over_0.15_angstrom": {"O9": [1.61, 6.4, 10.38], "O17": [3.23, 10.42, -0.05], "O35": [3.84, 7.59, 10.06], "O44": [4.41, 5.15, 7.9], "O51": [2.03, 5.48, 7.34], "O56": [1.34, 5.63, 2.31], "Sn72": [2.14, 4.63, 0.72], "Sn78": [2.15, 8.39, 10.98], "Sn82": [4.96, 8.32, 8.49], "Sn88": [0.06, 5.82, 7.03], "Ag106": [2.96, 6.15, 8.99]}}, {"charge": "+2", "unpaired_electrons": 1, "carriers": "on or beside the defect", "lowest_of_the_charges_tried_at_fermi_levels": "above 0.30 eV and below 1.24 eV", "formation_energy_in_r2scan_ev": -1.29, "correction_included_in_hse06_ev": 1.11, "bonds_of_the_added_Ag": "O at 2.08, O at 2.08, O at 2.10, O at 2.31 Å", "atoms_with_most_spin": [{"atom": "Ag106", "spin": 0.44}, {"atom": "O9", "spin": 0.27, "from_the_added_atom_angstrom": 2.1, "bonds": "Ag at 2.08, Sn at 2.10, Sn at 2.11 Å"}, {"atom": "O35", "spin": 0.14, "from_the_added_atom_angstrom": 2.1, "bonds": "Sn at 2.00, Sn at 2.02, Ag at 2.10 Å"}], "unpaired_electrons_tried_in_either_method": [1], "starts": {"HSE06": 1, "r²SCAN": 20}, "largest_force_ev_per_angstrom": 0.041, "relaxed_positions_of_atoms_that_moved_over_0.15_angstrom": {"O35": [3.86, 7.75, 10.12], "O51": [2.04, 5.51, 7.27], "Sn72": [2.13, 4.7, 0.72], "Sn78": [2.16, 8.39, 11.01], "Sn82": [4.93, 8.31, 8.53], "Sn88": [0.09, 5.82, 7.02], "Ag106": [2.91, 6.25, 9.0]}}, {"charge": "+1", "unpaired_electrons": 0, "carriers": "on or beside the defect", "lowest_of_the_charges_tried_at_fermi_levels": "above 1.24 eV", "formation_energy_in_r2scan_ev": -0.7, "correction_included_in_hse06_ev": 0.43, "bonds_of_the_added_Ag": "O at 2.10, O at 2.23, O at 2.29 Å", "other_minima": [{"uncorrected_energy_over_this_in_hse06_ev": 1.26, "unpaired_electrons": 2, "carriers": "some away from the defect"}], "unpaired_electrons_tried_in_either_method": [0, 2], "starts": {"HSE06": 2, "r²SCAN": 16}, "largest_force_ev_per_angstrom": 0.038, "relaxed_positions_of_atoms_that_moved_over_0.15_angstrom": {"O9": [1.48, 6.46, 10.81], "O51": [2.03, 5.44, 7.17], "Sn78": [2.17, 8.38, 11.04], "Sn88": [0.1, 5.8, 7.0], "Ag106": [2.66, 6.43, 8.92]}}, {"charge": "0", "unpaired_electrons": 1, "carriers": "some spread over the cell", "bonds_of_the_added_Ag": "O at 2.11, O at 2.23, O at 2.30 Å", "atoms_with_most_spin": [{"atom": "Sn83", "spin": 0.02, "from_the_added_atom_angstrom": 5.0, "bonds": "O at 2.03, O at 2.06, O at 2.12, O at 2.14, O at 2.14, O at 2.17 Å"}], "unpaired_electrons_tried_in_either_method": [1], "starts": {"HSE06": 2, "r²SCAN": 11}, "largest_force_ev_per_angstrom": 0.026, "relaxed_positions_of_atoms_that_moved_over_0.15_angstrom": {"O9": [1.48, 6.45, 10.81], "O51": [2.03, 5.43, 7.18], "Sn78": [2.17, 8.38, 11.04], "Sn88": [0.1, 5.8, 7.0], "Ag106": [2.67, 6.44, 8.92]}}, {"charge": "−1", "unpaired_electrons": 0, "carriers": "some spread over the cell", "bonds_of_the_added_Ag": "O at 2.12, O at 2.23, O at 2.31 Å", "unpaired_electrons_tried_in_either_method": [0], "starts": {"HSE06": 2, "r²SCAN": 17}, "largest_force_ev_per_angstrom": 0.025, "relaxed_positions_of_atoms_that_moved_over_0.15_angstrom": {"O9": [1.49, 6.45, 10.82], "O51": [2.03, 5.42, 7.19], "Sn72": [2.14, 4.78, 0.75], "Sn78": [2.17, 8.38, 11.04], "Sn82": [4.89, 8.27, 8.58], "Sn88": [0.11, 5.8, 7.0], "Ag106": [2.67, 6.45, 8.92]}}]}